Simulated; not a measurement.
{"formula": "Na2TeO4", "space_group": "Pbcn", "property": "phonon spectrum", "method": {"name": "harmonic phonons by finite displacements in r²SCAN", "program": "The DFT code for the forces and phonopy 4.13 for the interpolation, with our own scripts for the force constants and sums", "known_error": "In our tests of r²SCAN on insulators without moments, the highest optical frequency at Γ, without any longitudinal shift, was typically 1.3% from the measured one (91 crystals) and the entropy at 298 K 1.2% (62), with nine in ten within about 6 and 4%, but one soft polar mode was 30% too low."}, "notes": ["The force constants are from frozen waves at 8 distinct wavevectors, on a superlattice that is at least 10 Å across.", "The LO–TO splitting is from Born charges and ε∞ found by perturbation theory with r²SCAN.", "The optical frequencies at Γ are without the shift of the longitudinal modes.", "The sums over the modes are given whether or not the crystal survives to each temperature, and leave out anharmonicity and thermal expansion.", "An instability between the calculated wavevectors could be missed, as could a weak one to a uniform strain.", "The Debye temperature is that of a Debye spectrum with the same mean frequency, and can lie far from the usual one, which rests on the sound waves.", "The dispersion's lines are in the reciprocal axes of the conventional cell, and run from Γ up to the wave that doubles the primitive cell. A point with * is interpolated, which is least sure for the lowest branches, and can make a real mode imaginary. At ζ = 0 the longitudinal modes have their shift for that direction.", "Wavevectors q are in the reciprocal axes of the conventional cell.", "The values leave out spin–orbit coupling.", "The remaining notes are on the crystal's structure and ground state.", "The gap in r²SCAN is typically 20 to 30% too narrow, by our tests."], "values": {"has_imaginary_modes": false, "highest_frequency_cm-1": 792, "optical_frequencies_at_gamma_cm-1": [40, 57, 59, 71, 103, 103, 107, 110, 111, 141, 146, 146, 160, 163, 165, 170, 180, 187, 189, 191, 195, 197, 198, 202, 210, 211, 221, 229, 230, 231, 248, 250, 271, 275, 275, 278, 292, 293, 296, 303, 310, 319, 324, 336, 339, 343, 351, 360, 361, 364, 375, 385, 389, 400, 406, 420, 424, 492, 501, 506, 509, 512, 518, 530, 547, 569, 572, 594, 631, 633, 636, 652, 653, 736, 737, 748, 750, 750, 779, 784, 789], "highest_longitudinal_frequency_at_gamma_cm-1": 792, "frequencies_at_zone_boundary_cm-1": {"q = (0, 1/2, 0)": [32, 32, 43, 43, 61, 61, 67, 67, 102, 102, 113, 113, 143, 143, 160, 160, 169, 169, 177, 177, 189, 189, 191, 191, 201, 201, 203, 203, 219, 219, 225, 225, 252, 252, 261, 261, 276, 276, 284, 284, 295, 295, 308, 308, 321, 321, 344, 344, 348, 348, 352, 352, 383, 383, 397, 397, 398, 398, 422, 422, 496, 496, 508, 508, 515, 515, 549, 549, 570, 570, 632, 632, 636, 636, 652, 652, 736, 736, 749, 749, 781, 781, 791, 791], "q = (1/2, 1/2, 0)": [44, 44, 64, 64, 86, 86, 94, 94, 109, 109, 116, 116, 138, 138, 150, 150, 167, 167, 180, 180, 187, 187, 198, 198, 198, 198, 222, 222, 222, 222, 234, 234, 236, 236, 248, 248, 251, 251, 275, 275, 309, 309, 313, 313, 317, 317, 342, 342, 347, 347, 356, 356, 374, 374, 382, 382, 393, 393, 428, 428, 495, 495, 502, 502, 524, 524, 529, 529, 593, 593, 609, 609, 631, 631, 655, 655, 748, 748, 762, 762, 773, 773, 779, 779], "q = (1/2, 0, 0)": [50, 50, 70, 70, 84, 84, 88, 88, 112, 112, 112, 112, 135, 135, 154, 154, 165, 165, 184, 184, 187, 187, 188, 188, 207, 207, 218, 218, 221, 221, 232, 232, 244, 244, 247, 247, 250, 250, 275, 275, 308, 308, 313, 313, 318, 318, 339, 339, 348, 348, 362, 362, 371, 371, 387, 387, 388, 388, 428, 428, 496, 496, 503, 503, 518, 518, 533, 533, 599, 599, 603, 603, 632, 632, 655, 655, 748, 748, 766, 766, 770, 770, 779, 779], "q = (0, 0, 1/2)": [72, 72, 87, 87, 97, 97, 103, 103, 107, 107, 115, 115, 137, 137, 140, 140, 149, 149, 167, 167, 178, 178, 192, 192, 205, 205, 216, 216, 231, 231, 233, 233, 254, 254, 257, 257, 257, 257, 261, 261, 295, 295, 302, 302, 307, 307, 323, 323, 360, 360, 362, 362, 379, 379, 382, 382, 427, 427, 446, 446, 507, 507, 516, 516, 533, 533, 547, 547, 600, 600, 615, 615, 643, 643, 645, 645, 744, 744, 751, 751, 764, 764, 773, 773], "q = (0, 1/2, 1/2)": [78, 78, 78, 78, 101, 101, 101, 101, 110, 110, 110, 110, 139, 139, 139, 139, 157, 157, 157, 157, 186, 186, 186, 186, 212, 212, 212, 212, 229, 229, 229, 229, 253, 253, 253, 253, 264, 264, 264, 264, 295, 295, 295, 295, 318, 318, 318, 318, 361, 361, 361, 361, 380, 380, 380, 380, 436, 436, 436, 436, 513, 513, 513, 513, 539, 539, 539, 539, 607, 607, 607, 607, 644, 644, 644, 644, 747, 747, 747, 747, 770, 770, 770, 770], "q = (1/2, 0, 1/2)": [89, 89, 89, 89, 103, 103, 103, 103, 115, 115, 115, 115, 141, 141, 141, 141, 159, 159, 159, 159, 188, 188, 188, 188, 196, 196, 196, 196, 221, 221, 221, 221, 257, 257, 257, 257, 268, 268, 268, 268, 302, 302, 302, 302, 311, 311, 311, 311, 361, 361, 361, 361, 379, 379, 379, 379, 435, 435, 435, 435, 509, 509, 509, 509, 544, 544, 544, 544, 592, 592, 592, 592, 646, 646, 646, 646, 753, 753, 753, 753, 767, 767, 767, 767], "q = (1/2, 1/2, 1/2)": [89, 89, 89, 89, 102, 102, 102, 102, 115, 115, 115, 115, 141, 141, 141, 141, 160, 160, 160, 160, 187, 187, 187, 187, 196, 196, 196, 196, 221, 221, 221, 221, 254, 254, 254, 254, 271, 271, 271, 271, 302, 302, 302, 302, 311, 311, 311, 311, 362, 362, 362, 362, 379, 379, 379, 379, 435, 435, 435, 435, 509, 509, 509, 509, 544, 544, 544, 544, 592, 592, 592, 592, 646, 646, 646, 646, 753, 753, 753, 753, 767, 767, 767, 767]}, "dispersion_cm-1": {"(ζ, 0, 0)": {"ζ = 0": [0, 0, 0, 40, 57, 69, 71, 103, 103, 110, 111, 111, 141, 146, 146, 160, 165, 170, 170, 180, 187, 189, 191, 195, 197, 198, 202, 210, 216, 229, 230, 231, 245, 248, 251, 271, 275, 275, 278, 292, 293, 296, 303, 310, 319, 324, 336, 341, 343, 351, 360, 364, 369, 375, 385, 389, 400, 406, 420, 424, 492, 503, 506, 509, 512, 518, 530, 547, 572, 594, 602, 631, 633, 636, 652, 653, 737, 748, 750, 750, 779, 784, 785, 789], "ζ = 1/4*": [29, 40, 59, 60, 70, 71, 81, 96, 107, 111, 111, 112, 137, 142, 145, 157, 167, 167, 172, 183, 185, 189, 192, 192, 202, 202, 205, 211, 221, 230, 231, 236, 243, 245, 245, 261, 262, 270, 275, 276, 302, 304, 308, 313, 317, 322, 337, 340, 343, 351, 360, 366, 368, 374, 384, 388, 391, 398, 425, 426, 492, 501, 504, 505, 514, 520, 528, 542, 588, 594, 604, 617, 631, 633, 654, 655, 742, 749, 754, 756, 778, 779, 782, 784], "ζ = 1/2": [50, 50, 70, 70, 84, 84, 88, 88, 112, 112, 112, 112, 135, 135, 154, 154, 165, 165, 184, 184, 187, 187, 188, 188, 207, 207, 218, 218, 221, 221, 232, 232, 244, 244, 247, 247, 250, 250, 275, 275, 308, 308, 313, 313, 318, 318, 339, 339, 348, 348, 362, 362, 371, 371, 387, 387, 388, 388, 428, 428, 496, 496, 503, 503, 518, 518, 533, 533, 599, 599, 603, 603, 632, 632, 655, 655, 748, 748, 766, 766, 770, 770, 779, 779]}, "(0, ζ, 0)": {"ζ = 0": [0, 0, 0, 40, 57, 59, 71, 103, 103, 107, 110, 111, 141, 146, 160, 163, 165, 167, 170, 180, 187, 189, 191, 195, 197, 198, 202, 210, 211, 221, 230, 231, 248, 251, 255, 271, 275, 275, 278, 292, 293, 296, 303, 316, 319, 324, 336, 339, 343, 351, 360, 361, 375, 385, 389, 396, 400, 406, 420, 424, 492, 501, 506, 509, 512, 518, 547, 550, 569, 572, 631, 633, 636, 636, 652, 653, 736, 737, 748, 750, 779, 784, 789, 792], "ζ = 1/4*": [18, 22, 35, 41, 55, 57, 68, 93, 103, 103, 111, 113, 142, 145, 159, 161, 167, 169, 170, 182, 186, 188, 193, 194, 196, 200, 202, 209, 214, 222, 226, 229, 251, 253, 254, 268, 275, 275, 279, 290, 294, 296, 304, 313, 319, 323, 340, 341, 344, 351, 356, 358, 378, 387, 389, 397, 399, 404, 420, 423, 493, 500, 507, 509, 513, 517, 547, 550, 569, 572, 631, 633, 636, 636, 652, 653, 736, 737, 748, 749, 779, 783, 790, 792], "ζ = 1/2": [32, 32, 43, 43, 61, 61, 67, 67, 102, 102, 113, 113, 143, 143, 160, 160, 169, 169, 177, 177, 189, 189, 191, 191, 201, 201, 203, 203, 219, 219, 225, 225, 252, 252, 261, 261, 276, 276, 284, 284, 295, 295, 308, 308, 321, 321, 344, 344, 348, 348, 352, 352, 383, 383, 397, 397, 398, 398, 422, 422, 496, 496, 508, 508, 515, 515, 549, 549, 570, 570, 632, 632, 636, 636, 652, 652, 736, 736, 749, 749, 781, 781, 791, 791]}, "(0, 0, ζ)": {"ζ = 0": [0, 0, 0, 40, 59, 69, 71, 103, 103, 107, 111, 116, 141, 146, 146, 163, 165, 165, 170, 180, 187, 189, 191, 195, 197, 199, 202, 210, 211, 221, 229, 230, 232, 248, 251, 271, 275, 278, 280, 292, 293, 296, 303, 310, 319, 324, 336, 339, 351, 360, 361, 364, 375, 385, 389, 400, 406, 420, 424, 453, 501, 506, 509, 512, 518, 520, 530, 547, 569, 594, 631, 633, 636, 643, 652, 653, 736, 737, 748, 750, 766, 779, 784, 789], "ζ = 1/4*": [37, 55, 66, 71, 77, 85, 98, 100, 106, 109, 112, 116, 138, 142, 143, 149, 157, 162, 170, 172, 177, 183, 185, 195, 197, 211, 211, 215, 216, 217, 219, 234, 240, 248, 254, 269, 270, 271, 272, 276, 289, 294, 297, 307, 326, 332, 333, 336, 345, 354, 359, 364, 384, 384, 386, 386, 404, 430, 437, 452, 503, 506, 510, 517, 528, 531, 533, 553, 576, 600, 619, 629, 636, 640, 649, 653, 739, 741, 747, 754, 761, 774, 778, 781], "ζ = 1/2": [72, 72, 87, 87, 97, 97, 103, 103, 107, 107, 115, 115, 137, 137, 140, 140, 149, 149, 167, 167, 178, 178, 192, 192, 205, 205, 216, 216, 231, 231, 233, 233, 254, 254, 257, 257, 257, 257, 261, 261, 295, 295, 302, 302, 307, 307, 323, 323, 360, 360, 362, 362, 379, 379, 382, 382, 427, 427, 446, 446, 507, 507, 516, 516, 533, 533, 547, 547, 600, 600, 615, 615, 643, 643, 645, 645, 744, 744, 751, 751, 764, 764, 773, 773]}}, "density_of_states": {"bin_width_cm-1": 40, "percent_of_modes": [0, 4, 10, 6, 10, 8, 9, 6, 6, 8, 3, 0, 6, 4, 2, 4, 3, 0, 5, 5]}, "mean_frequency_cm-1": 348, "mean_frequency_by_element_cm-1": {"Na": 200, "Te": 246, "O": 448}, "debye_temperature_of_the_mean_frequency_K": 668, "widest_gap_cm-1": 80, "branch_groups": [{"branches": 12, "range_cm-1": [0, 122], "kinetic_energy_percent": {"Te": 39, "Na": 39, "O": 22}}, {"branches": 48, "range_cm-1": [134, 453], "kinetic_energy_percent": {"O": 48, "Na": 40, "Te": 12}}, {"branches": 8, "range_cm-1": [492, 553], "kinetic_energy_percent": {"O": 94}}, {"branches": 8, "range_cm-1": [569, 656], "kinetic_energy_percent": {"O": 93}}, {"branches": 8, "range_cm-1": [736, 792], "kinetic_energy_percent": {"O": 91}}], "zero_point_energy_meV_per_atom": 64.8, "vibrational_free_energy_meV_per_atom": {"50 K": 65, "100 K": 63, "200 K": 53, "298 K": 36, "600 K": -54, "1000 K": -229}, "vibrational_entropy_J_per_K_mol_atoms": {"50 K": 1.4, "100 K": 5.3, "200 K": 13.6, "298 K": 20.5, "600 K": 35.6, "1000 K": 47.7}, "isochoric_heat_capacity_J_per_K_mol_atoms": {"50 K": 3.1, "100 K": 8.4, "200 K": 15.5, "298 K": 19.3, "600 K": 23.2, "1000 K": 24.3}, "isochoric_specific_heat_at_298_K_J_per_g_K": 0.568, "mean_on_site_force_constant_N_per_m": {"Na": 63, "Te": 738, "O": 227}, "rms_displacement_along_one_axis_at_298_K_Å": {"Na": 0.12, "Te": 0.072, "O": 0.097}, "rms_displacement_along_one_axis_at_0_K_Å": {"Na": 0.066, "Te": 0.031, "O": 0.058}, "rms_displacement_by_axis_at_298_K_Å": {"Na": {"a": 0.106, "b": 0.12, "c": 0.132}, "Te": {"a": 0.084, "b": 0.068, "c": 0.063}, "O": {"a": 0.104, "b": 0.098, "c": 0.09}}}, "measured": ["Measured on Na2TeO4 (phase not stated): heat capacity 19.84 J/(K·mol of atoms) (300 K).", "Measured on Na2TeO4 (phase not stated): heat capacity 138.9 J/(mol K) (300 K).", "Measured on Na2TeO4 (phase not stated): heat capacity 138.9 J/(mol K), or 19.84 J/(K·mol of atoms) (300 K)."], "structure": {"cell": {"a": 5.736, "b": 12.151, "c": 5.214}, "sites": [["Na", "4c", 0, 0.1415, 0.25], ["Na", "4c", 0, 0.7247, 0.25], ["Te", "4c", 0, 0.4282, 0.25], ["O", "8d", 0.1791, 0.4494, 0.5716], ["O", "8d", 0.2024, 0.3256, 0.1119]], "relaxed_in": "r²SCAN", "starting_structure": "a measured one from the Crystallography Open Database"}, "ground_state": {"method": "r²SCAN", "program": "dft", "energy_above_hull_meV_per_atom": 0, "magnetic_order": "none"}, "notes_on_the_results": {"notes": ["The zone's boundary is listed only where a wave doubles the cell. The softest mode there has 48% of its kinetic energy on Te, 28% on O and 24% on Na, and moves the atoms mostly along a."]}, "run_times": {"this_property": ["r²SCAN single point (28 atoms, 64 k-points): 28 s on 4 vCPUs (AMD EPYC).", "r²SCAN single point, 104 runs: from 12 s (28 atoms, 64 k-points) to 46 s (56 atoms, 32 k-points) on 16 vCPUs (AMD EPYC), summing to 43 min.", "r²SCAN DFPT permittivity and Born charges with their ground state (28 atoms, 48 k-points, further k-points of its own for the field's response): 4 s on one H100 GPU.", "phonopy, phonon spectrum and thermal properties from given force constants (28 atoms): 6 s on 4 vCPUs (AMD EPYC).", "phonopy, phonon density of states from given force constants (28 atoms): 3 s on 4 vCPUs (AMD EPYC).", "phonopy, phonon dispersion from given force constants (28 atoms): 2 s on 4 vCPUs (AMD EPYC).", "Together these used 11 vCPU-hours and 4 s of an H100."]}}